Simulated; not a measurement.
{"formula": "CaAg2F8", "space_group": "P4/mcc", "property": "electric field gradients and quadrupole couplings", "method": {"name": "r²SCAN", "program": "dft", "known_error": "In our tests on 74 crystals, 83 quadrupole couplings of various elements lay typically 10% from the measured ones, and within 25% four times in five, though small ones can be far off."}, "notes": ["The gradients are for atoms at rest. Vzz is the tensor's principal value of largest size. A coupling is the size of eQVzz/h, for the isotope's tabulated quadrupole moment Q (Stone, IAEA, INDC(NDS)-0833, 2021).", "The remaining notes are on the crystal's structure and ground state.", "In our tests on oxides and fluorides of Cu or Ag that is beyond divalent, the gap in r²SCAN was typically 45 to 65% narrower than HSE06's, which may itself be too wide."], "structure": {"cell": {"a": 5.583, "c": 10.602}, "sites": [["Ag", "4e", 0, 0.5, 0], ["Ca", "2a", 0, 0, 0.25], ["F", "16n", 0.1594, 0.3081, 0.1251]], "relaxed_in": "r²SCAN", "starting_structure": "a guess, made by putting other elements into another crystal's structure, and relaxing or resizing it with learned potentials"}, "values": {"sites": {"Ag": {"Vzz_1e21_V_per_m2": -21.6, "asymmetry": 0.12}, "Ca": {"Vzz_1e21_V_per_m2": 0.36, "asymmetry": 0.0, "Vzz_axis": "along c", "isotope": "43Ca", "quadrupole_coupling_size_MHz": 0.358, "highest_NQR_line_MHz": 0.077}, "F": {"Vzz_1e21_V_per_m2": 21.0, "asymmetry": 0.08}}}, "ground_state": {"method": "r²SCAN", "program": "dft", "energy_above_hull_meV_per_atom": 0, "magnetic_order": "none"}, "run_times": {"this_property": ["r²SCAN single point with electric field gradients (22 atoms, 128 k-points): 19 s on 4 vCPUs (AMD EPYC)."]}}